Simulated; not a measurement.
{"formula": "SrHgSn", "space_group": "P6_3mc", "property": "phonon-limited electrical resistivity", "method": {"name": "An attempt at harmonic phonons and their coupling to the electrons by linear response in r²SCAN, without spin–orbit coupling, and then at the Boltzmann equation, whose result our own script scales to the converged plasma energy", "program": "dft"}, "notes": ["The DFT code relaxed the crystal again in r²SCAN, where its volume is the same. Linear response gave its harmonic phonons and their coupling to the electrons, on a mesh that stands for a supercell 15 Å wide. The electrons' smearing of 0.4 eV, with which the phonons were calculated, can hide a weak charge-density wave. For the sums over the Fermi surface, the phonons and their coupling were interpolated onto a much denser mesh.", "Spin–orbit coupling is left out, which may matter with Hg."], "caution": "Some of these results are doubtful; see the notes after them.", "values": {"resistivity_300K_microohm_cm": null}, "structure": {"cell": {"a": 4.932, "c": 8.345}, "sites": [["Sr", "2a", 0, 0, 0], ["Hg", "2b", "1/3", "2/3", 0.2046], ["Sn", "2b", "1/3", "2/3", 0.7825]], "relaxed_in": "r²SCAN", "starting_structure": "a calculated one from the Materials Project"}, "ground_state": {"method": "r²SCAN", "program": "dft", "energy_above_hull_meV_per_atom": 0, "magnetic_order": "none"}, "notes_on_the_results": {"notes": ["No value is given. It is a semimetal or a poor metal, with a plasma energy of 1.4 eV in r²SCAN, whose few carriers depend too much on the functional and the mesh.", "The run's numbers follow all the same. They may be far off.", "By the Boltzmann equation, phonons give a perfect crystal 53.4 μΩ cm at 300 K, as the inverse of its mean conductivity. It is 44.9 in the plane of a and b, and 85.8 along c.", "Carriers, in r²SCAN: a plasma energy of 1.41 eV, 0.07 states per eV per atom at the Fermi level, and a root mean square speed of 0.57 × 10⁶ m/s. The plasma energy is a root mean square over directions. It is 1.57 in the plane of a and b, and 1.04 along c. The density of states is averaged over much less than 0.1 eV, and a mean over that range differs from it.", "Scattering: λ = 0.09, and λ_tr = 0.09 with each collision counted by how much it turns the current. Half of λ_tr comes from phonons under 8.4 meV. The lifetime, by Drude's formula, is 45.9 fs.", "In μΩ cm, the resistivity is 1207 λ_tr over the square of the plasma energy in eV, times 0.99 for how fully 300 K excites the phonons, and times 1.01 for the rest: the current favours the states that scatter least, and the bands change within kT of the Fermi level. With only the temperature and the phonons' excitation changed, as in Ziman's formula, it rises by 0.342% per K at 300 K, and falls to 11.7 μΩ cm at 77 K, where that formula errs high. Half of the resistivity at 77 K comes from phonons under 7.2 meV.", "The mean free path, weighted by the current, is 41.3 nm. A square wire 8 nm wide along the best of three directions at right angles would have 216 μΩ cm, if its walls scatter every electron diffusely. Wires in other directions may differ: in our two tests on cubic metals, they gave up to 7% more in NiAl, and about twice as much in ReO₃.", "By Drude's formula, the resistivity is scaled from the plasma energy on the Fermi surface's mesh to the converged one. The mean free path isn't scaled, and its change with the mesh isn't given. With an eighth of the points on the mesh for the Fermi surface, the resistivity comes out 3% lower, and changes by up to 3% along single directions, and the wire's differs by 1%. The density of states on the mesh for the Fermi surface is 18% below the converged one, so λ is probably about as much too low. The figure that is given for the states at the Fermi level is the converged one, and not the mesh's. The phonons' own mesh wasn't refined. At q = (0.5, 0, 0) and q = (0.5, 0, 0.5) in the reciprocal axes of the cell that is given, where a distortion would double the primitive cell, the phonons are merely interpolated, so an instability there could be missed.", "The remaining notes are on the crystal's structure and ground state.", "Learned potentials relaxed some other structures of this formula and put them higher, and DFT didn't calculate them, so one may still be lower."], "on_the_method": {"known_error": "In our tests it gave 0.35 to 1.6 times the measured resistivities of 37 compounds, and typically 0.85 times. Those runs had passed the checks that this one failed."}}, "run_times": {"this_property": ["r²SCAN single point, 2 runs (6 atoms): 7 s (75 k-points) and 21 s (600 k-points) on 4 vCPUs (Intel Xeon).", "r²SCAN relaxation (6 atoms, 320 k-points, 2 steps): 17 s on 4 vCPUs (Intel Xeon).", "r²SCAN DFPT electron–phonon coupling with its ground state, Boltzmann resistivity and Eliashberg equations (6 atoms, 144 k-points, 18-point q-mesh, 3,888-point fine k- and q-mesh): 30 min on 16 vCPUs (Intel Xeon).", "Together these used 7.9 vCPU-hours."]}}